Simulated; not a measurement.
{"formula": "Sr3PdSi2", "space_group": "P2_1/c", "property": "spin–orbit splittings at the band edges", "method": {"name": "r²SCAN with spin–orbit coupling", "program": "dft", "known_error": "In our tests on 11 semiconductors with no atom heavier than tellurium, r²SCAN's split-off energies were typically 5% under the measured ones (in Carrier and Wei, arXiv:cond-mat/0403409), while its gaps are usually too narrow, and its spin splittings have had only one test against measurement (Sakano et al., arXiv:1205.3005)."}, "notes": ["The bands, and so the gap, were made self-consistent with spin–orbit coupling, with no atom moved.", "The crystal has an inversion, which with time reversal keeps every level twofold, so no band's spins are split.", "Coordinates of k are in the reciprocal axes of the conventional cell.", "The remaining notes are on the crystal's structure and ground state.", "In an intermetallic compound, boride, carbide or silicide of a transition metal, the gap in r²SCAN can be too wide as well as too narrow."], "structure": {"cell": {"a": 6.269, "b": 11.07, "c": 10.415, "beta": 107.02}, "sites": [["Sr", "4e", 0.1607, 0.2334, 0.3438], ["Sr", "4e", 0.2284, 0.6103, 0.9746], ["Sr", "4e", 0.3018, 0.5223, 0.613], ["Pd", "4e", 0.3859, 0.704, 0.2828], ["Si", "4e", 0.1715, 0.5134, 0.274], ["Si", "4e", 0.3396, 0.1371, 0.6396]], "relaxed_in": "r²SCAN", "starting_structure": "a calculated one from the Alexandria database"}, "values": {"r²SCAN_gap_without_the_coupling_eV": 0.08, "r²SCAN_gap_with_the_coupling_eV": 0.08, "valence_top_at": "near k = (0.39, 0, 0.16)", "conduction_bottom_at": "near k = (0.25, 0.23, −0.15)", "valence_spin_splitting_meV": 0, "valence_spin_splitting_coefficient_α_eV_Å": 0, "conduction_spin_splitting_meV": 0, "conduction_spin_splitting_coefficient_α_eV_Å": 0}, "ground_state": {"method": "r²SCAN", "program": "dft", "energy_above_hull_meV_per_atom": 78, "magnetic_order": "none"}, "notes_on_the_results": {"notes": ["Without the coupling, neither edge is a threefold level that lies clear of the other bands, so no split-off energy is given."]}, "run_times": {"this_property": ["r²SCAN+SOC single point with band energies (24 atoms, 24 k-points, with a search for the band edges over many further k-points): 42 s on 16 vCPUs (AMD EPYC)."]}}